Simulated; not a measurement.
{"formula": "CsK2InBr6", "space_group": "R3", "property": "orbital make-up of the electronic states", "method": {"name": "r²SCAN+rVV10, with Löwdin's projections of the states", "program": "our DFT code", "known_error": "In our tests on 61 crystals, our DFT code and VASP agreed within 0.05 eV on a centre and 1 point on a share nine times in ten, but another choice of orbitals often changes a share by 10 to 60% of itself, and typically moves a centre by 0.1 eV, or by 0.3 for an early metal's d and 0.7 for a metal's p."}, "notes": ["Our DFT code projects the states on free atoms' orbitals, made orthogonal by Löwdin's method, and our own script averages over energy, so counts and shares are approximate.", "A shell's centre is the mean energy of the middle 80% of its filled states, over all its element's atoms, and its marks are the means around their 10% and 90% points. Its count includes its share of the bonds, so a formally empty shell has one too.", "Energies are from the valence-band top, and states are counted down to −17 eV. A shell may have gaps between its marks, so its centre is a mean and needn't be a level. Weight in a distant band can pull a mark far out, and the centre too.", "The shares of the highest filled and the lowest empty state are means over any states that are degenerate with them. Those within 0.3 eV can differ, since a flatter band nearby can outweigh that state.", "The rest of the states lies in shells that aren't named, such as most elements' outer s, or in no orbital, as between the atoms. Most metals' empty p shells aren't projected on, so their neighbours' counts and shares take in part of that weight.", "The empty d shell of Cs isn't projected on, so the other atoms' shares take in part of that weight.", "These states are calculated without spin–orbit coupling, which would split Br 4p, Cs 5p and In 5p.", "The remaining notes are on the crystal's structure and ground state.", "The gap of a halide in r²SCAN+rVV10 is typically 25 to 35% too narrow, by our tests."], "values": {"filled_shells": {"Cs 5p": {"electrons_per_atom": 6.0, "centre_eV": -6.5, "lower_mark_eV": -6.5, "upper_mark_eV": -6.4}, "K 3p": {"electrons_per_atom": 6.0, "centre_eV": -11.72, "lower_mark_eV": -11.9, "upper_mark_eV": -11.6}, "In 5s": {"electrons_per_atom": 0.9, "centre_eV": -5.09, "lower_mark_eV": -13.0, "upper_mark_eV": -4.3}, "In 5p": {"electrons_per_atom": 1.5, "centre_eV": null, "lower_mark_eV": null, "upper_mark_eV": -2.0}, "Br 4p": {"electrons_per_atom": 5.6, "centre_eV": -0.8, "lower_mark_eV": -2.4, "upper_mark_eV": -0.1}}, "shares_within_0.3_eV_of_the_valence_band_top_percent": {"Br 4p": 99, "the rest": 1}, "shares_within_0.3_eV_of_the_conduction_band_bottom_percent": {"In 5s": 46, "Br 4p": 39, "the rest": 15}, "shares_of_the_highest_filled_state_percent": {"Br 4p": 99, "the rest": 1}, "shares_of_the_lowest_empty_state_percent": {"In 5s": 39, "Br 4p": 30, "the rest": 31}}, "structure": {"cell": {"a": 8.061, "c": 20.679}, "sites": [["Cs", "3a", 0, 0, 0], ["K", "3a", 0, 0, 0.199], ["K", "3a", 0, 0, 0.7204], ["In", "3a", 0, 0, 0.5172], ["Br", "9b", 0.0647, 0.3806, 0.1111], ["Br", "9b", 0.079, 0.6878, 0.2637]], "relaxed_in": "r²SCAN+rVV10", "starting_structure": "a calculated one from the Alexandria database"}, "ground_state": {"method": "r²SCAN+rVV10", "program": "our DFT code", "energy_above_hull_meV_per_atom": 69, "magnetic_order": "none"}, "notes_on_the_results": {"notes": ["Part of In 5p lies far down, among the s bands, which pull its lower mark down to −13.2 eV, and can pull its centre too, which comes out at −5.74 eV, so neither is given as a value.", "The highest energy at which Cs 5p holds most of the states is −6.43 eV, and the next band begins 2.00 eV above that. The highest energy at which K 3p holds most of the states is −11.58 eV, and the next band begins 5.00 eV above that."]}, "run_times": {"this_property": ["Our DFT code, r²SCAN+rVV10 single point with density of states (10 atoms, 4×4×4 k-mesh, 9×9×9 k-mesh for the density of states): 56 s on 16 vCPUs (Intel Xeon)."]}}